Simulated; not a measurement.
{"formula": "C16H15FN4O", "space_group": "P-1", "property": "relaxed structure and formation energy", "method": {"name": "r²SCAN+rVV10", "program": "dft", "known_error": "On molecular and organic crystals with hydrogen in our tests, none with a Hubbard U, it put 14 formation energies 0.1 eV per atom below their measured enthalpies, and made volumes 5% too small, on average. Its competing phases and elements may have used any of our builds. Put on one zero, their energies agreed within 0.13 meV per atom in nine of ten, but about one magnetic run in fifty ended in another state."}, "notes": ["The hull is built from a list of measured and predicted phases of these elements, in the same method. Most of those were relaxed by a learned potential and then loosely by DFT, which in a few left the potential's cell as it was.", "The formation energy leaves out zero-point energy, which matters with so much hydrogen, and in our tests those of compounds rich in N–H bonds lay 0.06 to 0.19 eV per atom below their measured enthalpies.", "The cohesive energy is relative to free atoms, and not to free molecules.", "An organic compound can lie far above the hull and still keep, since its bonds change only over high barriers.", "The groups are judged by their atoms' distances, and leave out bonds to metals.", "A label such as C1 counts that element's sites, in the structure's order.", "The formation energy is relative to graphite, H₂ molecules, O₂ molecules, N₂ molecules and F₂ molecules.", "Our list of phases has no other structure of this formula, so none was compared.", "In a crystal of molecules, the gap in r²SCAN+rVV10 was typically 35 to 45% narrower than by G₀W₀ in our tests."], "values": {"formation_energy_eV_per_atom": -0.158, "energy_above_hull_meV_per_atom": 205, "cohesive_energy_eV_per_atom": 5.06, "band_gap_eV": 2.75, "gap_is_direct": false, "least_direct_gap_eV": 2.79, "density_g_per_cm3": 1.52, "volume_Å3_per_atom": 8.81, "magnetic_order": "none", "covalent_groups_of_non_metals_per_formula_unit": {"C16H15FN4O": 1}, "dimensions_of_bonding": 0, "is_polar": false, "nearest_neighbours_Å": {"H–N": 1.01, "C–H": 1.08, "C–O": 1.23, "C–N": 1.31, "C–F": 1.36, "C–C": 1.38}, "neighbours": {"C1": "3 C (1 at 1.40, 1 at 1.41 and 1 at 1.45 Å)", "C2": "3 N (1 at 1.31, 1 at 1.36 and 1 at 1.39 Å)", "C3, C4, C7, C9, C10, C12, C13 and C15": "1 H at 1.08 Å and 2 C at 1.38 to 1.41 Å (C–C–C 118 to 121°)", "C5 and C8": "2 C at 1.40 to 1.41 Å and 1 N at 1.37 to 1.40 Å", "C6": "1 O at 1.23 Å, 1 N at 1.40 Å and 1 C at 1.45 Å", "C11": "1 F at 1.36 Å and 2 C at 1.38 Å", "C14 and C16": "2 H at 1.09 Å (107 to 108° apart), 1 N at 1.47 Å and 1 C at 1.53 Å (N–C–C 112 to 114°)", "H1, H2, H3, H5, H6, H8, H9, H10, H11, H13, H14 and H15": "1 C at 1.08 to 1.09 Å", "H4": "1 N at 1.06 Å, facing 1 N at 1.71 Å (N–H···N 165°)", "H7": "1 N at 1.02 Å, facing 1 N at 2.10 Å (N–H···N 149°)", "H12": "1 N at 1.01 Å, facing 1 F at 2.74 Å (N–H···F 112°, beyond van der Waals contact)", "O": "1 C at 1.23 Å", "N1": "1 H at 1.06 Å and 2 C at 1.36 and 1.40 Å (C–N–C 125°)", "N2": "2 C at 1.31 and 1.37 Å (118° apart)", "N3": "3 C (1 at 1.39, 1 at 1.40 and 1 at 1.47 Å)", "N4": "2 H at 1.01 and 1.02 Å (108° apart) and 1 C at 1.47 Å", "F": "1 C at 1.36 Å"}, "lowest_mixture_of_other_formulas": [{"formula": "C", "share_of_atoms": 0.432}, {"formula": "NH4F·NH3", "space_group": "Pca2_1", "share_of_atoms": 0.27, "formation_energy_eV_per_atom": -0.725, "structure_is_from": "the Materials Project"}, {"formula": "NH3·H2O", "space_group": "Pbca", "share_of_atoms": 0.189, "formation_energy_eV_per_atom": -0.675}, {"formula": "NH3", "space_group": "P2_13", "share_of_atoms": 0.108, "formation_energy_eV_per_atom": -0.365, "structure_is_from": "the Materials Project"}], "energy_above_that_mixture_meV_per_atom": 205}, "structure": {"cell": {"a": 8.125, "b": 8.979, "c": 9.356, "alpha": 92.74, "beta": 80.17, "gamma": 76.78}, "sites": [["C", "2i", 0.0219, 0.3081, 0.399], ["C", "2i", 0.0305, 0.4398, 0.7552], ["C", "2i", 0.0447, 0.7892, 0.9472], ["C", "2i", 0.058, 0.1722, 0.4669], ["C", "2i", 0.0561, 0.7502, 0.0887], ["C", "2i", 0.1546, 0.6184, 0.6105], ["C", "2i", 0.1505, 0.8745, 0.8759], ["C", "2i", 0.1563, 0.3732, 0.3359], ["C", "2i", 0.1761, 0.7981, 0.159], ["C", "2i", 0.2257, 0.0994, 0.4725], ["C", "2i", 0.266, 0.9218, 0.9492], ["C", "2i", 0.2807, 0.8858, 0.0894], ["C", "2i", 0.3264, 0.2993, 0.3449], ["C", "2i", 0.3498, 0.4081, 0.6995], ["C", "2i", 0.3598, 0.1644, 0.411], ["C", "2i", 0.4061, 0.4519, 0.8401], ["H", "2i", 0.0489, 0.8739, 0.4862], ["H", "2i", 0.0513, 0.2449, 0.1058], ["H", "2i", 0.1409, 0.9065, 0.767], ["H", "2i", 0.1698, 0.3258, 0.8951], ["H", "2i", 0.186, 0.769, 0.2686], ["H", "2i", 0.2535, -0.0074, 0.5231], ["H", "2i", 0.2932, 0.4444, 0.0571], ["H", "2i", 0.3578, 0.2849, 0.6883], ["H", "2i", 0.3685, 0.9301, 0.1448], ["H", "2i", 0.3628, 0.5762, 0.8664], ["H", "2i", 0.4305, 0.3499, 0.2996], ["H", "2i", 0.4251, 0.2823, 0.9816], ["H", "2i", 0.4335, 0.4356, 0.606], ["H", "2i", 0.492, 0.1092, 0.4154], ["H", "2i", 0.453, 0.5774, 0.1808], ["O", "2i", 0.2806, 0.6642, 0.5566], ["N", "2i", 0.0647, 0.325, 0.8428], ["N", "2i", 0.1274, 0.5002, 0.2604], ["N", "2i", 0.1729, 0.4891, 0.6897], ["N", "2i", 0.3356, 0.3744, 0.9626], ["F", "2i", 0.3643, 0.0112, 0.883]], "relaxed_in": "r²SCAN+rVV10", "before_relaxation": {"source": "a measured one from the Crystallography Open Database", "space_group": "P-1", "cell": {"a": 8.284, "b": 9.31, "c": 9.495, "alpha": 89.36, "beta": 80.54, "gamma": 77.16}, "sites": [["C", "2i", 0.0237, 0.3066, 0.4006], ["C", "2i", 0.0262, 0.4439, 0.756], ["C", "2i", 0.0478, 0.7911, 0.9505], ["C", "2i", 0.0591, 0.1748, 0.4718], ["C", "2i", 0.0587, 0.7487, 0.0896], ["C", "2i", 0.1483, 0.6228, 0.6123], ["C", "2i", 0.1522, 0.8752, 0.8799], ["C", "2i", 0.1546, 0.3717, 0.3381], ["C", "2i", 0.1766, 0.7917, 0.1582], ["C", "2i", 0.2208, 0.1067, 0.4809], ["C", "2i", 0.2656, 0.9165, 0.9507], ["C", "2i", 0.2805, 0.8772, 0.0878], ["C", "2i", 0.319, 0.3017, 0.351], ["C", "2i", 0.3399, 0.4159, 0.7024], ["C", "2i", 0.3511, 0.1717, 0.4204], ["C", "2i", 0.3995, 0.4541, 0.8369], ["H", "2i", 0.0284, 0.8674, 0.4864], ["H", "2i", 0.0308, 0.2376, 0.096], ["H", "2i", 0.1451, 0.9031, 0.7863], ["H", "2i", 0.151, 0.3237, 0.885], ["H", "2i", 0.186, 0.7632, 0.2512], ["H", "2i", 0.2438, 0.0177, 0.5271], ["H", "2i", 0.2947, 0.4367, 0.0379], ["H", "2i", 0.3462, 0.3107, 0.699], ["H", "2i", 0.359, 0.9074, 0.1333], ["H", "2i", 0.3651, 0.5597, 0.8553], ["H", "2i", 0.4075, 0.344, 0.3121], ["H", "2i", 0.411, 0.3066, 0.9822], ["H", "2i", 0.4153, 0.4387, 0.6201], ["H", "2i", 0.4613, 0.126, 0.4272], ["H", "2i", 0.4788, 0.5731, 0.1772], ["O", "2i", 0.2714, 0.6693, 0.5596], ["N", "2i", 0.0611, 0.3264, 0.8408], ["N", "2i", 0.1272, 0.4976, 0.2595], ["N", "2i", 0.1662, 0.4949, 0.6919], ["N", "2i", 0.3314, 0.378, 0.9607], ["F", "2i", 0.3654, 0.003, 0.8827]]}}, "measured": ["Measured at 292 K: a = 8.284 Å, b = 9.310 Å, c = 9.495 Å, α = 89.36°, β = 80.54° and γ = 77.16° (Yang and Wu, Acta Crystallographica E, 2008; COD 2219937). The relaxed volume is 7.4% smaller. In the measured cell, the relaxed fractional coordinates put every atom but H within 0.12 Å of its measured place, and every H within 0.28 Å. A measured place of H is often rough, above all where it was found with X-rays, which hardly see H and put it too near the atom that it is bonded to."], "notes_on_the_results": {"notes": ["DFT reaches this structure both by itself and after a learned potential has taken the relaxation's first steps. No distortion of lower symmetry was looked for, except any that an order of spins or orbitals brings, so the crystal may be unstable against one.", "Its volume ends 7% smaller than in the measured structure from which it began. The calculation leaves out thermal and zero-point expansion.", "The strongest bonds, judged by their lengths, form separate C₁₆H₁₅ON₄F groups, and the shortest contact between those is H–N at 2.10 Å. Between atoms other than H it is N–N at 3.02 Å.", "No moments survive from a start with parallel spins.", "The band gap is indirect, from the zone-boundary point k = (0.5, 0, 0) to the zone-boundary point k = (0, 0.5, −0.5). The least direct gap lies at a point near k = (−0.24, 0.34, 0.38). Here k is in the reciprocal axes of the conventional cell."]}, "run_times": {"relaxation_and_ground_state": ["The learned potential PET-MAD, first guess at the structure, which DFT may not use (74 atoms): 56 s on 4 vCPUs (AMD EPYC).", "r²SCAN+rVV10 single point, 2 runs (74 atoms, spin-polarised): 15 s (18 k-points) and 22 s (16 k-points) on 16 vCPUs (AMD EPYC).", "r²SCAN+rVV10 relaxation, 5 runs (74 atoms): from 14 s (18 k-points, 2 steps) to 37 s (18 k-points, 15 steps) on 16 vCPUs (AMD EPYC), summing to 2.2 min.", "r²SCAN+rVV10 single point with band energies, 2 runs (74 atoms, 18 k-points): 15 s (bands at 38 k-points) and 32 s (bands at 77 k-points) on 16 vCPUs (AMD EPYC).", "Together these used 61 vCPU-minutes."]}}